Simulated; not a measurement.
{"formula": "LiCm2IrO6", "space_group": "P2_1/c", "property": "band gap", "method": {"name": "HSE06, without phonons or spin–orbit coupling", "program": "The DFT code (and the DFT code for the ground state's spin–orbit coupling)", "known_error": "We have no test on such magnets, and in our tests on four magnetic dioxides of actinides HSE06 missed the measured gap by 0.3 eV on average."}, "notes": ["The least direct gap is taken within one spin.", "HSE06's band edges were sought on its k-mesh, at points where the ground state's bands lie at or near their edges, and where its own levels pointed to a narrower gap. So a place that symmetry doesn't fix is usually taken from those bands, and is only rough.", "HSE06 with spin–orbit coupling isn't set up here for magnets.", "Spin–orbit coupling, which is left out, may change this gap.", "Coordinates of k are in the reciprocal axes of the conventional cell.", "The remaining notes are on the crystal's structure and ground state.", "Nearly all the compounds of Cm from which the hull is built are copies of like elements' compounds, so a missing competing phase is likelier than usual.", "The ground state's two gaps alone don't show whether spin–orbit coupling has inverted the bands.", "Without a U, r²SCAN can turn an insulating oxide or halide with moments into a metal.", "The magnetic orders were compared without spin–orbit coupling, which is strong on Ir, and can change which is lowest.", "r²SCAN can give a metal moments that are too large, or that the real one lacks, and can choose the wrong order."], "caution": "Some of these results are doubtful; see the notes after them.", "values": {"band_gap_eV": 1.05, "gap_type": "indirect", "valence_top_at": "near k = (0.48, 0.29, 0.01)", "conduction_bottom_at": "zone-boundary point k = (0.5, 0, 0)", "least_direct_gap_eV": 1.09, "least_direct_gap_at": "zone-boundary point k = (0.5, 0, 0)", "band_gap_with_spin_orbit_eV": null}, "structure": {"cell": {"a": 5.351, "b": 5.762, "c": 9.275, "beta": 123.91}, "sites": [["Li", "2a", 0, 0, 0], ["Cm", "4e", 0.2278, 0.076, 0.7459], ["Ir", "2d", 0.5, 0, 0.5], ["O", "4e", 0.1451, 0.1852, 0.4508], ["O", "4e", 0.2749, 0.7117, 0.4465], ["O", "4e", 0.3537, 0.0331, 0.2509]], "relaxed_in": "r²SCAN", "starting_structure": "a guess, made by putting other elements into another crystal's structure, with its cell estimated from like compounds, by learned potentials and a fit to DFT's volumes"}, "ground_state": {"method": "r²SCAN", "program": "The DFT code, and the DFT code for spin–orbit coupling, in r²SCAN's locally collinear form", "energy_above_hull_meV_per_atom": 0, "band_gap_eV": 0.0, "band_gap_with_spin_orbit_eV": 0.13, "magnetic_order": "ferrimagnetic"}, "notes_on_the_results": {"notes": ["Both edges belong to the majority spin.", "HSE06 can hold up moments and open a false gap in a compound of a 4d or 5d metal that is really a metal, as many ruthenates and molybdates are.", "The structure was relaxed as a metal's, since r²SCAN leaves it no gap.", "The remaining notes are on the crystal's structure and ground state.", "The run with the coupling has a gap of 0.13 eV, and the ground state has none without it, where one under 0.05 eV counts as none. The spins' common axis was held where it started, and another may be lower in energy.", "With spin–orbit coupling, Ir's spin density can point many ways within each atom, and r²SCAN has no unique form for that. The run with it takes the locally collinear form, which follows the spin's direction at each point. The gap and Ir's spin can depend strongly on that choice, and on the code. The projected form, which is the DFT code's default and takes only the spin along one axis, tends to give narrower gaps, and the multicollinear form wider ones. None is known to be the most accurate."]}, "run_times": {"this_property": ["HSE06 single point with band energies (20 atoms, 64 k-points, bands at 6 k-points, spin-polarised): 13 min on 16 vCPUs (Intel Xeon)."]}}